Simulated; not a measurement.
{"property": "hyperfine couplings of a paramagnetic defect, as ESR and ENDOR would see them", "host": "α-Al₂O₃", "formula": "Al2O3", "defect": "Mg on a site of Al next to a vacancy of Al", "symbol": "Mg_Al–v_Al", "charge": -1, "spin_S": "1/2", "method": "Every coupling is calculated by DFT, and not measured, in the plane-wave PAW program VASP 6.6.1 (a patched build), with the tensors as in Szász, Hornos, Marsman and Gali (Phys. Rev. B 88, 075202). Each is under its method's name: the screened hybrid HSE06; DD-PBE0, an unscreened hybrid with a share of 1/ε∞ = 0.322 of exact exchange (with ε∞ from r²SCAN in our DFT code); the meta-GGA r²SCAN; or the GGA PBEsol. With less exact exchange a trapped carrier tends to spread further. The cell has 190 sites, on r²SCAN's lattice from our DFT code, with the Γ point alone, a cutoff of 405 eV and the PAW files Al_GW, Mg_pv and O. The starting structure and the spin came from an earlier search over sites, shapes and spins, in r²SCAN and HSE06 in our DFT code. HSE06 relaxed it at that spin, aiming at forces under 0.05 eV/Å. Each method was then made self-consistent at that one structure and spin, from HSE06's orbitals. The contact term includes VASP's perturbative term for the core's polarisation at O, which VASP finds with a GGA's potential in every method. It leaves out the frozen core's polarisation at Al and Mg. The calculation is scalar-relativistic, with no spin–orbit coupling, and so has no g shift and no orbital term. It has no vibrations either. Nuclear spins, moments and abundances are from EasySpin's table, after Stone (IAEA INDC(NDS)-0658 and 0650).", "lab_check": "For nuclei other than transition-metal guests' own, the method passed its check against 73 measured couplings of 45 centres: HSE06's median error in a coupling's size was 7%, with 65 within 30%. DD-PBE0's was 7%, r²SCAN's 10% and PBEsol's 19%. HSE06's median error in 16 measured quadrupole couplings' sizes was 8%, and 58 of 71 centres had the point group of their source's model. Signs weren't checked, and many of the measured values were read from abstracts or from others' tables. Another 8 measured centres have no finished calculation.", "known_error": "In tests in HSE06 on a few centres, the largest coupling of the atom with the most spin changed by up to 7% in a cell twice as large (5 centres, in SiC, AlN, Si₃N₄ and HfO₂), by up to 3% with a higher cutoff and finer grids (9 centres), and by under 1% when relaxed further (10). In the first two of those tests, weaker couplings changed by up to 11% and 6%. All of those were at the Γ point. For five more centres in smaller cells of InGaZnO₄, In₂O₃ and ZnO, three of them at a mean-value point, the higher cutoff and finer grids changed none by over 4%. In narrower gaps the spin reaches further, and the errors are larger: for Se⁺ in Si, in PBEsol, 512 sites on a mesh changed the nearest Si's coupling by about 20%, and a weaker one by over a factor of two. Each PAW file was tested on a few small radicals or free ions, against all-electron X2C in PySCF in the same functional, with the coupling's operator by our own code. Each isotope below has VASP's error in a for the worst test with s-like spin, and for the worst with pure p or d spin, whose a comes from polarisation alone, where there was such a test. Those errors are percentages of the all-electron HSE06 value, and a positive one lies on the side away from zero. With p or d spin, much of r²SCAN's and PBEsol's difference from HSE06 in a is this error in the core's treatment, so b and the atoms' spins compare the functionals more fairly. The field gradients weren't tested in that way. Quadrupole couplings of B, Zn, Ga, Ge and In may be somewhat off. Searching 61 defects again, with three times the random moves, found a lower state at 7 of their 183 stable charges (4%).", "definitions": "Couplings are for H = S·A·I, with the state's whole spin S, and include the sign of the isotope's magnetic moment. The isotropic part a is the contact term. The axial part b is half of the dipolar principal value of largest size, so an axial tensor has a + 2b along its axis and a − b across it. At g = 2, 28.0 MHz splits a line by 1 mT. Vzz is the electric field gradient's principal value of largest size, and η is |Vxx − Vyy|/|Vzz|. In the methods other than HSE06, b and Vzz are from the principal values whose axes lie nearest to HSE06's. An atom's spin is the net spin, in electrons, of all the space that is nearer to it than to any other atom, so a vacancy's is shared among its neighbours. The parts by angular momentum are those within its PAW sphere, which misses much of a diffuse orbital and can take in some of a neighbour's. Places are in Å from the defect's middle. They and the axes are in the Cartesian frame of the primitive cell below. A small v is a vacancy.", "notes": ["Another state, with S = 3/2, was relaxed too, and in HSE06 lies 0.02 eV above this one, which is too close to tell which is the ground state.", "The quadrupole coupling of Al may be somewhat too small, through its PAW file."], "structure_in_HSE06": {"in_words": "One Mg lies on a 6-fold site of Al, with 5 O at 1.90 to 2.07 Å. A 6-fold site of Al is empty, 3.61 Å from the Mg. Of the host's other atoms, these have drawn together: O–O from 2.73 to 1.49 Å.", "atoms_as_element_x_y_z_spin": ["Mg 1.22 -0.68 1.14 0.00", "O -0.76 -0.83 -0.91 0.00", "O -1.67 -0.80 -2.08 0.00", "O 2.96 -0.81 1.90 0.00", "O 0.13 -2.13 1.83 0.00", "O 0.36 0.91 1.85 0.02", "O -3.03 0.53 -0.20 0.01", "O 1.84 -1.93 -0.36 0.00", "O -1.96 1.98 -2.57 0.01", "O 1.82 0.60 -0.37 0.00", "O -0.40 2.38 -0.27 0.79", "O 0.37 0.70 -2.63 0.01", "Al -1.12 0.78 -3.68 0.00"]}, "spin_on_all_atoms_by_element": {"HSE06": {"Al": -0.01, "Mg": 0.0, "O": 1.01}, "DD-PBE0": {"Al": -0.01, "Mg": 0.0, "O": 1.01}, "r²SCAN": {"Al": -0.01, "Mg": 0.0, "O": 1.01}, "PBEsol": {"Al": 0.0, "Mg": 0.0, "O": 1.0}}, "isotopes": {"²⁵Mg": {"I": "5/2", "γ/2π_MHz/T": -2.608, "Q_barn": 0.199, "natural_abundance_percent": 10.0, "tests_on_radicals": {"with s-like spin": {"all_electron_a_in_HSE06_MHz": -177, "VASP's_error_percent": {"HSE06": 0, "r²SCAN": -6, "PBEsol": 0}}, "VASP's_error_in_b_in_HSE06_percent": 1}}, "¹⁷O": {"I": "5/2", "γ/2π_MHz/T": -5.774, "Q_barn": -0.0256, "natural_abundance_percent": 0.038, "tests_on_radicals": {"with s-like spin": {"all_electron_a_in_HSE06_MHz": -275, "VASP's_error_percent": {"HSE06": 3, "r²SCAN": 15, "PBEsol": 6}}, "with pure p spin": {"all_electron_a_in_HSE06_MHz": -58.8, "VASP's_error_percent": {"HSE06": 5, "r²SCAN": 69, "PBEsol": 19}}, "VASP's_error_in_b_in_HSE06_percent": 2}}, "²⁷Al": {"I": "5/2", "γ/2π_MHz/T": 11.103, "Q_barn": 0.1466, "natural_abundance_percent": 100.0, "tests_on_radicals": {"with s-like spin": {"all_electron_a_in_HSE06_MHz": 640, "VASP's_error_percent": {"HSE06": -1, "r²SCAN": -5, "PBEsol": 0}}, "with pure p spin": {"all_electron_a_in_HSE06_MHz": -118, "VASP's_error_percent": {"HSE06": 4, "r²SCAN": 11, "PBEsol": -4}}, "VASP's_error_in_b_in_HSE06_percent": 0}}}, "about_the_shells": "No symmetry was imposed on the runs. The approximate point group has those of the crystal's operations that keep the nearby atoms within 0.07 Å (0.2 Å in a flexible network, if its bonds match), and the main spins and their couplings within 15%, in HSE06 or on a mesh if one was run. Spins and tensors are averaged over it, since the supercell and its k-point often have less symmetry than the defect. Where they split like nuclei by more than that, the group found is too low. A shell is the nuclei of one element that lie about as far from the defect's middle and whose principal values match within about 5% of the largest, by symmetry or by chance. Its values are their mean, and its place, neighbours and axis are those of one of them. Only the defect's own atoms, those with the most spin and the most strongly coupled are given, and none that lies nearly as close to the defect's image in the next cell. The values are for one frozen structure, whose spin can be gathered on fewer atoms than ESR finds. A real centre that hops or tunnels between like distortions shows their average, and one on another of the host's sites may differ.", "approximate_point_group": "C1", "shells": [{"nucleus": "²⁵Mg", "count": 1, "role": "the defect's own", "place_Å": "1.22 -0.68 1.14", "from_the_nearest_atom_with_the_most_spin_Å": 3.74, "neighbours": "5 O at 1.90 to 2.07 Å", "spin_on_each_atom": {"HSE06": 0.0, "DD-PBE0": 0.0, "r²SCAN": 0.0, "PBEsol": 0.0}, "isotropic_a_MHz": {"HSE06": 0.07, "DD-PBE0": 0.06, "r²SCAN": 0.1, "PBEsol": 0.12}, "axial_b_MHz": {"HSE06": -0.08, "DD-PBE0": -0.08, "r²SCAN": -0.07, "PBEsol": -0.07}, "principal_values_in_HSE06_MHz": [0.16, 0.14, -0.08], "axis_of_b_in_HSE06": "-0.45 0.83 -0.33", "quadrupole_coupling_eQVzz/h_MHz": {"HSE06": 10.3, "DD-PBE0": 10.2, "r²SCAN": 10.1, "PBEsol": 9.64}, "η_in_HSE06": 0.16}, {"nucleus": "¹⁷O", "count": 1, "role": "the one with the most spin in HSE06", "place_Å": "-0.40 2.38 -0.27", "neighbours": "3 Al at 1.86 to 1.92 Å", "spin_on_each_atom": {"HSE06": 0.787, "DD-PBE0": 0.822, "r²SCAN": 0.701, "PBEsol": 0.572}, "spin_in_its_sphere_in_HSE06": {"s": 0.012, "p": 0.645}, "isotropic_a_MHz": {"HSE06": -51.1, "DD-PBE0": -57.1, "r²SCAN": -91.5, "PBEsol": -26.5}, "core's_part_of_a_in_HSE06_MHz": 103, "axial_b_MHz": {"HSE06": -123, "DD-PBE0": -127, "r²SCAN": -111, "PBEsol": -88.4}, "principal_values_in_HSE06_MHz": [-296, 71.9, 71.3], "axis_of_b_in_HSE06": "0.37 0.93 -0.01", "quadrupole_coupling_eQVzz/h_MHz": {"HSE06": -13.1, "DD-PBE0": -13.9, "r²SCAN": -11.4, "PBEsol": -8.37}, "η_in_HSE06": 0.19}, {"nucleus": "¹⁷O", "count": 1, "place_Å": "-0.48 4.66 -0.29", "from_the_nearest_atom_with_the_most_spin_Å": 2.28, "neighbours": "4 Al at 1.85 to 2.08 Å", "spin_on_each_atom": {"HSE06": 0.14, "DD-PBE0": 0.127, "r²SCAN": 0.146, "PBEsol": 0.149}, "spin_in_its_sphere_in_HSE06": {"s": 0.005, "p": 0.123}, "isotropic_a_MHz": {"HSE06": -35.9, "DD-PBE0": -38.3, "r²SCAN": -39.6, "PBEsol": -24.7}, "core's_part_of_a_in_HSE06_MHz": 20.0, "axial_b_MHz": {"HSE06": -24.5, "DD-PBE0": -22.5, "r²SCAN": -25.2, "PBEsol": -24.3}, "principal_values_in_HSE06_MHz": [-84.9, -11.5, -11.3], "axis_of_b_in_HSE06": "-0.06 0.99 -0.11", "quadrupole_coupling_eQVzz/h_MHz": {"HSE06": 3.47, "DD-PBE0": 3.35, "r²SCAN": 3.37, "PBEsol": 3.26}, "η_in_HSE06": 0.7}, {"nucleus": "²⁷Al", "count": 1, "place_Å": "-1.24 3.46 1.08", "from_the_nearest_atom_with_the_most_spin_Å": 1.92, "neighbours": "6 O at 1.82 to 1.99 Å", "spin_on_each_atom": {"HSE06": -0.006, "DD-PBE0": -0.007, "r²SCAN": -0.006, "PBEsol": -0.003}, "spin_in_its_sphere_in_HSE06": {"s": -0.003, "p": -0.004, "d": -0.001}, "isotropic_a_MHz": {"HSE06": -23.7, "DD-PBE0": -24.3, "r²SCAN": -20.6, "PBEsol": -17.6}, "axial_b_MHz": {"HSE06": 1.15, "DD-PBE0": 1.24, "r²SCAN": 0.9, "PBEsol": 0.71}, "principal_values_in_HSE06_MHz": [-24.9, -24.7, -21.4], "axis_of_b_in_HSE06": "-0.35 0.73 0.58", "quadrupole_coupling_eQVzz/h_MHz": {"HSE06": 3.28, "DD-PBE0": 3.28, "r²SCAN": 3.25, "PBEsol": 3.48}, "η_in_HSE06": 0.53}, {"nucleus": "²⁷Al", "count": 1, "place_Å": "1.22 2.04 0.58", "from_the_nearest_atom_with_the_most_spin_Å": 1.86, "neighbours": "6 O at 1.82 to 2.03 Å", "spin_on_each_atom": {"HSE06": -0.004, "DD-PBE0": -0.004, "r²SCAN": -0.005, "PBEsol": -0.003}, "spin_in_its_sphere_in_HSE06": {"s": -0.002, "p": -0.004}, "isotropic_a_MHz": {"HSE06": -18.8, "DD-PBE0": -19.3, "r²SCAN": -18.2, "PBEsol": -15.1}, "axial_b_MHz": {"HSE06": 1.31, "DD-PBE0": 1.35, "r²SCAN": 1.05, "PBEsol": 0.91}, "principal_values_in_HSE06_MHz": [-20.2, -20.0, -16.2], "axis_of_b_in_HSE06": "0.88 -0.23 0.42", "quadrupole_coupling_eQVzz/h_MHz": {"HSE06": -1.86, "DD-PBE0": -1.96, "r²SCAN": -1.57, "PBEsol": -1.4}, "η_in_HSE06": 0.52}, {"nucleus": "²⁷Al", "count": 1, "place_Å": "-1.27 3.34 -1.69", "from_the_nearest_atom_with_the_most_spin_Å": 1.92, "neighbours": "6 O at 1.76 to 2.08 Å", "spin_on_each_atom": {"HSE06": -0.006, "DD-PBE0": -0.006, "r²SCAN": -0.006, "PBEsol": -0.004}, "spin_in_its_sphere_in_HSE06": {"s": -0.002, "p": -0.003, "d": -0.001}, "isotropic_a_MHz": {"HSE06": -15.8, "DD-PBE0": -16.1, "r²SCAN": -14.8, "PBEsol": -13.6}, "axial_b_MHz": {"HSE06": 1.33, "DD-PBE0": 1.38, "r²SCAN": 1.09, "PBEsol": 0.92}, "principal_values_in_HSE06_MHz": [-17.2, -17.1, -13.2], "axis_of_b_in_HSE06": "0.40 -0.52 0.75", "quadrupole_coupling_eQVzz/h_MHz": {"HSE06": -4.62, "DD-PBE0": -4.8, "r²SCAN": -4.15, "PBEsol": -3.82}, "η_in_HSE06": 0.46}, {"nucleus": "¹⁷O", "count": 1, "place_Å": "0.36 0.91 1.85", "from_the_nearest_atom_with_the_most_spin_Å": 2.69, "neighbours": "3 Al at 1.82 to 1.94 Å and 1 Mg at 1.94 Å", "spin_on_each_atom": {"HSE06": 0.016, "DD-PBE0": 0.013, "r²SCAN": 0.022, "PBEsol": 0.027}, "spin_in_its_sphere_in_HSE06": {"s": 0.001, "p": 0.014}, "isotropic_a_MHz": {"HSE06": -3.04, "DD-PBE0": -3.08, "r²SCAN": -4.04, "PBEsol": -2.57}, "core's_part_of_a_in_HSE06_MHz": 2.34, "axial_b_MHz": {"HSE06": -3.22, "DD-PBE0": -2.78, "r²SCAN": -4.16, "PBEsol": -4.68}, "principal_values_in_HSE06_MHz": [-9.47, 0.21, 0.16], "axis_of_b_in_HSE06": "0.41 -0.45 0.79", "quadrupole_coupling_eQVzz/h_MHz": {"HSE06": 2.27, "DD-PBE0": 2.31, "r²SCAN": 2.15, "PBEsol": 1.99}, "η_in_HSE06": 0.61}, {"nucleus": "²⁷Al", "count": 1, "place_Å": "-1.22 6.18 0.56", "from_the_nearest_atom_with_the_most_spin_Å": 3.98, "neighbours": "6 O at 1.85 to 1.96 Å", "spin_on_each_atom": {"HSE06": 0.006, "DD-PBE0": 0.005, "r²SCAN": 0.006, "PBEsol": 0.006}, "spin_in_its_sphere_in_HSE06": {"s": 0.001, "p": 0.003, "d": 0.002}, "isotropic_a_MHz": {"HSE06": 5.35, "DD-PBE0": 5.71, "r²SCAN": 5.31, "PBEsol": 5.62}, "axial_b_MHz": {"HSE06": 1.93, "DD-PBE0": 1.78, "r²SCAN": 1.96, "PBEsol": 2.02}, "principal_values_in_HSE06_MHz": [9.21, 3.47, 3.37], "axis_of_b_in_HSE06": "-0.40 0.78 0.49", "quadrupole_coupling_eQVzz/h_MHz": {"HSE06": 2.74, "DD-PBE0": 2.71, "r²SCAN": 2.56, "PBEsol": 2.44}, "η_in_HSE06": 0.63}], "agreement_between_methods": {"about": "Each is against HSE06. The overlap is 1 − Σ|s − s′|/Σ(|s| + |s′|) over all atoms, and is 1 where their spins are the same. The counts and the mean are over the shells above that have a principal value of 5 MHz or more in HSE06, and the mean is of the changes' sizes, in the principal value whose axis lies nearest to that of HSE06's largest.", "DD-PBE0": {"overlap_of_the_atoms'_spins": 0.97, "shells_with_the_same_sign_of_a": "7 of 7", "same_strongest_shell": true, "mean_change_in_the_largest_principal_value_percent": 4}, "r²SCAN": {"overlap_of_the_atoms'_spins": 0.92, "shells_with_the_same_sign_of_a": "7 of 7", "same_strongest_shell": true, "mean_change_in_the_largest_principal_value_percent": 10}, "PBEsol": {"overlap_of_the_atoms'_spins": 0.79, "shells_with_the_same_sign_of_a": "7 of 7", "same_strongest_shell": true, "mean_change_in_the_largest_principal_value_percent": 20}}, "host_crystal": {"space_group": "R-3c", "primitive_cell_Å": ["-4.7596 0.0000 0.0000", "2.3798 -4.1219 0.0000", "-2.3798 1.3740 4.3321"], "supercell_matrix": [[-2, -3, -1], [0, 2, -1], [3, 0, -1]], "nearest_image_Å": 12.7}, "run_times": ["a rough start in PBEsol or PBEsol+U, an HSE06 relaxation, and the couplings in HSE06 and then in the three other methods, in VASP (189 atoms): 4,065 s on 16 vCPUs (Intel Xeon).", "a rough start in PBEsol or PBEsol+U and an HSE06 relaxation of the other state, in VASP (189 atoms): 1,729 s on 16 vCPUs (AMD EPYC)."]}